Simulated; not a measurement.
{"formula": "Cs2PaI2Cl4", "space_group": "I4/mmm", "property": "Bader charges", "method": {"name": "r²SCAN+rVV10, with Bader's analysis of the density", "program": "our DFT code", "known_error": "In our tests on over 100 crystals, our DFT code's and VASP's mean charges of an element differed by 0.01 e in the median, and by about 0.3 e at most, in perchlorates, where our DFT code's match a calculation with all the electrons."}, "notes": ["A Bader charge is not an oxidation state: in a salt it's usually smaller, and in an alloy it also counts how the atoms share the space.", "Our own script averages the atoms' charges, and gives any maximum of the density on a bond between two like atoms of a non-metal or metalloid to those atoms.", "The values leave out spin–orbit coupling.", "The remaining notes are on the crystal's structure and ground state.", "Few compounds of Pa have been made, so a missing competing phase is likelier than usual.", "A partly filled 5f shell has several states in r²SCAN, and a calculation can end in one that is up to 0.1 eV per atom above the lowest, with another gap and another ranking of the magnetic orders.", "r²SCAN puts the filled 5f levels of protactinium too high and the empty ones too low, so the real gap may be much wider than r²SCAN's, as it was by 1.5 to 2 eV in our tests of three dioxides.", "With spin–orbit coupling a gap in r²SCAN+rVV10 is usually too narrow, so it needn't be nearer the real one than the gap without.", "r²SCAN+rVV10 can choose the wrong magnetic order, or give one to a crystal that really has none."], "caution": "The crystal's structure or ground state is in some doubt; see the notes after the results.", "structure": {"cell": {"a": 7.899, "c": 10.928}, "sites": [["Cs", "4d", 0, 0.5, 0.25], ["Pa", "2a", 0, 0, 0], ["I", "4e", 0, 0, 0.2782], ["Cl", "8h", 0.2354, 0.2354, 0]], "relaxed_in": "r²SCAN+rVV10", "starting_structure": "a calculated one from the Alexandria database"}, "values": {"mean_charges_e": {"Cs": 0.87, "Pa": 2.34, "I": -0.61, "Cl": -0.71}, "mean_basin_volumes_Å3": {"Cs": 40.2, "Pa": 20.1, "I": 49.5, "Cl": 35.0}}, "ground_state": {"method": "r²SCAN+rVV10", "program": "our DFT code", "energy_above_hull_meV_per_atom": 19, "magnetic_order": "ferromagnetic", "kind_of_order_is_decided_in_this_method": false}, "notes_on_the_results": {"notes": ["The remaining notes are on the crystal's structure and ground state.", "The ground state's moments on protactinium are the spins alone, without the orbital moments that spin–orbit coupling brings. The real moments on protactinium, and their order, may be quite different, or they may vanish.", "The magnetic order is undecided, since the lowest states are too close to rank with confidence. The spins lie 7.8 Å or more apart and hardly couple, so they would be paramagnetic at all but the lowest temperatures."]}, "run_times": {"this_property": ["Our DFT code, r²SCAN+rVV10 single point with Bader charges (9 atoms, 128 k-points, spin-polarised): 81 s on 4 vCPUs (Intel Xeon)."]}}